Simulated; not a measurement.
{"formula": "Ru2I5Br", "space_group": "Amm2", "property": "relaxed structure and formation energy", "method": {"name": "r²SCAN+rVV10", "program": "dft", "known_error": "On crystals of molecules or chains in our tests, it missed measured formation enthalpies by 0.07 eV per atom and volumes by 3% on average. Its competing phases and elements may have used any of our builds. Put on one zero, their energies agreed within 0.13 meV per atom in nine of ten, but about one magnetic run in fifty ended in another state."}, "notes": ["A learned potential took the relaxation's first steps, and DFT finished it. No distortion of lower symmetry was looked for, except any that an order of spins or orbitals brings, so the crystal may be unstable against one.", "The values with spin–orbit coupling rest on a further run, with no atom moved. All the others leave it out.", "The hull is built from a list of measured and predicted phases of these elements, in the same method. Most of those were relaxed by a learned potential and then loosely by DFT, which in a few left the potential's cell as it was.", "In our tests the cohesive energies of 22 transition metals missed by 0.4 eV per atom on average, and a compound carries its elements' errors in proportion.", "A label such as I1 counts that element's sites, in the structure's order.", "The formation energy is relative to hcp Ru, solid I₂ and solid Br₂.", "Our list of phases has no other structure of this formula, so none was compared.", "Its two gaps alone don't show whether spin–orbit coupling has inverted the bands."], "caution": "Some of these results are doubtful; see the notes after them.", "values": {"formation_energy_eV_per_atom": -0.181, "energy_above_hull_meV_per_atom": 6, "cohesive_energy_eV_per_atom": 2.95, "band_gap_eV": 0.0, "states_at_fermi_level_per_eV_per_atom": 0.15, "unenhanced_sommerfeld_coefficient_mJ_per_K2_per_mol_of_atoms": 0.36, "density_g_per_cm3": 5.95, "volume_Å3_per_atom": 31.96, "magnetic_order": "none", "formation_energy_with_spin_orbit_eV_per_atom": -0.176, "band_gap_with_spin_orbit_eV": 0.07, "dimensions_of_bonding": 1, "is_polar": true, "nearest_neighbours_Å": {"Ru–Br": 2.5, "Ru–I": 2.64}, "neighbours": {"Ru": "1 Br at 2.50 Å, 5 I (2 at 2.64, 1 at 2.70 and 2 at 2.73 Å) and 1 Ru at 2.73 Å [RuBrI₅ octahedron, angles 84 to 95°]", "I1": "2 Ru at 2.70 Å (78° apart)", "I2": "2 Ru at 2.73 Å (77° apart)", "I3": "2 Ru at 2.64 Å (62° apart)", "Br": "2 Ru at 2.50 Å (66° apart)"}, "lowest_mixture_of_other_formulas": [{"formula": "RuI3", "space_group": "R-3", "share_of_atoms": 0.833, "formation_energy_eV_per_atom": -0.144, "structure_is_from": "Alexandria"}, {"formula": "RuBr3", "space_group": "Pmmn", "share_of_atoms": 0.167, "formation_energy_eV_per_atom": -0.405, "structure_is_from": "the Materials Project"}], "energy_above_that_mixture_meV_per_atom": 6}, "structure": {"cell": {"a": 6.149, "b": 12.091, "c": 6.877}, "sites": [["Ru", "4c", 0.2778, 0, 0], ["I", "2a", 0, 0, 0.3046], ["I", "4d", 0, 0.1513, 0.8413], ["I", "4e", 0.5, 0.1611, 0.1673], ["Br", "2b", 0.5, 0, 0.6962]], "relaxed_in": "r²SCAN+rVV10", "before_relaxation": {"source": "a calculated one from the Open Quantum Materials Database", "space_group": "Amm2", "cell": {"a": 6.203, "b": 12.669, "c": 7.252}, "sites": [["Ru", "4c", 0.2759, 0, 0], ["I", "2a", 0, 0, 0.2897], ["I", "4d", 0, 0.1445, 0.8494], ["I", "4e", 0.5, 0.1548, 0.1561], ["Br", "2b", 0.5, 0, 0.7116]]}}, "notes_on_the_results": {"notes": ["The states at the Fermi level are averaged over about 0.1 eV. Its bands overlap so little that this average may be what gives it most of them, so they and the Sommerfeld coefficient are only rough.", "Through its 5 I and 1 Br, Ru shares faces with 2 Ru.", "The strongest bonds, judged by their lengths, form chains, and the shortest contact between those is I–I at 4.00 Å.", "No lower state came from starting with parallel or opposed spins. The first, coarse run had moments, which died in the relaxation.", "Any gap is under 0.05 eV, as the valence and conduction bands touch or nearly do. They are at most 0.02 eV apart.", "Its bands, in r²SCAN+rVV10, touch or overlap only slightly, and that functional can close a real gap."]}, "run_times": {"relaxation_and_ground_state": ["The learned potential PET-MAD, first guess at the structure, which DFT may not use (8 atoms): 9 s on 4 vCPUs (AMD EPYC).", "r²SCAN+rVV10 single point, 8 runs (8 atoms): from 12 s (96 k-points, light settings) to 30 s (36 k-points, spin-polarised) on 4 vCPUs (AMD EPYC), summing to 2.8 min.", "r²SCAN+rVV10 single point, 5 runs (spin-polarised, light settings): from 9 s (16 atoms, 48 k-points) to 17 s (16 atoms, 72 k-points) on 16 vCPUs (AMD EPYC), summing to 65 s.", "r²SCAN+rVV10 relaxation, 3 runs (8 atoms): from 19 s (320 k-points, 4 steps) to 33 s (144 k-points, spin-polarised, 8 steps) on 16 vCPUs (AMD EPYC), summing to 83 s.", "r²SCAN+rVV10 single point with band energies, 3 runs (8 atoms, 200 k-points): from 13 s (bands at 56 k-points) to 36 s (bands at 504 k-points) on 16 vCPUs, summing to 70 s.", "r²SCAN+rVV10 single point with band energies (8 atoms, 200 k-points, bands at 8 k-points): 20 s on 4 vCPUs (AMD EPYC).", "r²SCAN+rVV10 single point with density of states (8 atoms, 90 k-points, 720-point k-mesh for the density of states): 16 s on 16 vCPUs (AMD EPYC).", "r²SCAN+rVV10+SOC single point with density of states (8 atoms, 90 k-points, 720-point k-mesh for the density of states): 1.9 min on 16 vCPUs (AMD EPYC).", "r²SCAN+rVV10+SOC single point with band energies, 2 runs (8 atoms, 90 k-points): 16 s (bands at 12 k-points) and 21 s (with a search for the band edges over many further k-points) on 16 vCPUs.", "Together these used 1.9 vCPU-hours."]}}